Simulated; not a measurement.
{"material": "amorphous Ge₄₆S₃₅Se₁₉", "family": "infrared chalcogenide glasses", "design": {"base": "Ge", "second": "Se", "second_percent": 19, "third": "S", "third_percent": 35, "fourth": null, "fourth_percent": 0}, "nominal_atomic_percent": {"Ge": 46.0, "S": 35.0, "Se": 19.0}, "method": "One cell of this glass, which learned potentials quenched from the melt and DFT then relaxed. One cell's values scatter about the glass's. The melts were cooled under a load, which was chosen to bring six trial glasses near their measured densities. So fast a quench leaves more disorder than a real glass has, and the composition may really crystallise or unmix. VASP then calculated the cells in r²SCAN+rVV10 at one k-point, without spin. A cell counts as relaxed if no force is over 0.15 eV/Å. A learned potential proposes how the ions follow a strain or a field, and directions in which it slides are pinned. That can leave one cell's modulus a fifth too high. The moduli are Voigt's averages, an upper bound. Neighbours are counted within 0.4 Å of the sum of their covalent radii but not across four-membered rings, and their means are over the atoms. The mean bond length averages each kind of bond's median. The formation energy is from the elements' crystals and molecules, whose runs had their own cutoff and k-meshes, with no correction. The electrons' responses are plain r²SCAN's. The spectrum is of independent electrons on a finer mesh, with the empty bands raised by HSE06's shift. Tauc's line is fitted where α is 100,000 to 400,000 per cm. The index is at 1550 nm, from that spectrum alone. The index leaves out the defects' absorption, below the Tauc gap or under 0.25 eV in r²SCAN. A nearly gapless cell's index can be a fifth from the others'.", "check_against_measurements": {"summary": "Against measurements on chalcogenide films and glasses, this method's mean error, and its root-mean-square error in a change, were: density 3% low and 4% (32 cases, and 1 with no value); Young's modulus 14% low and 20% (32 cases); index 7% high and 11% (18 cases); dielectric constant κ 4% high and 24% (8 cases, and 2 with no value); Tauc gap 22% low and 29% (27 cases). Over amorphous materials of all sorts, they were 1% high and 2% for 50 bond lengths, and 1% high and 13% for 53 coordination numbers. Between like materials the Tauc gap did no better than predicting no change. There were too few cases to judge dielectric constant κ. No formation energy or thermal conductivity was compared.", "properties": {"density": {"bar": "met", "least_change_taken_as_resolved": "10%"}, "Young's modulus": {"bar": "missed, with an error in a change of 20%, against a bar of 13% and 44% for predicting no change", "least_change_taken_as_resolved": "22%"}, "refractive index": {"bar": "missed, with an error in a change of 11%, against a bar of 3.5% and 22% for predicting no change", "least_change_taken_as_resolved": "13%"}, "mean bond length": {"bar": "missed, with an error in a change of 2.7% among films, against a bar of 2% and 22% for predicting no change", "least_change_taken_as_resolved": "4%"}, "mean coordination number": {"bar": "missed, with an error in a change of 13% (15% among films), against a bar of 10% and 69% for predicting no change", "least_change_taken_as_resolved": "17%"}}, "failed": {"Tauc gap, between like materials": "an error in a change of 29%, against a bar of 9% and 24% for predicting no change"}}, "atoms_in_the_cell": {"Ge": 46, "S": 35, "Se": 19}, "density_g_per_cm3": 3.873, "youngs_modulus_gpa": 35.121, "mean_coordination": 2.94, "mean_bond_length_angstrom": 2.362, "formation_energy_ev_per_atom": -0.187, "refractive_index": 2.962, "tauc_gap_ev": 1.125, "bulk_modulus_gpa": 23.661, "shear_modulus_gpa": 14.019, "hse06_gap_between_levels_at_gamma_ev": 1.096, "failures": ["It gave no response to a field. The electrons didn't reach self-consistency."], "structure_from_the_learned_potential": {"cubic_cell_side_angstrom": 13.674, "positions_angstrom": {"Ge": [[3.614, 2.129, 7.741], [8.492, 4.963, 4.287], [6.05, 1.63, 5.018], [6.854, 4.187, 10.542], [12.488, 10.015, 6.001], [3.264, 2.171, 10.148], [0.404, 6.551, 2.849], [0.191, 4.646, 1.169], [4.086, 11.227, 12.589], [13.39, 10.777, 13.565], [13.054, 1.474, 2.608], [3.363, 5.959, 0.797], [11.738, 5.456, 5.686], [8.164, 10.105, 8.122], [5.591, 4.55, 2.984], [1.093, 0.451, 12.366], [1.323, 5.699, 9.905], [9.488, 5.519, 12.717], [5.57, 11.67, 4.454], [3.527, 13.59, 13.001], [10.288, 1.379, 11.33], [3.076, 12.652, 6.951], [5.971, 12.258, 1.217], [2.981, 9.705, 0.653], [7.436, 2.649, 6.957], [0.962, 11.428, 3.417], [12.416, 1.236, 12.759], [9.056, 13.287, 8.638], [11.184, 3.581, 10.097], [10.895, 2.17, 5.466], [12.336, 4.181, 7.878], [11.674, 9.244, 3.726], [9.952, 12.524, 6.467], [6.323, 6.468, 12.0], [9.452, 11.116, 1.498], [9.086, 8.791, 13.113], [9.454, 8.017, 3.714], [12.298, 3.642, 13.259], [2.449, 1.017, 4.27], [11.395, 8.575, 7.647], [7.268, 7.107, 4.767], [4.272, 4.555, 7.783], [1.052, 8.92, 8.602], [5.684, 7.897, 6.582], [3.415, 6.648, 6.559], [1.549, 10.346, 10.647]], "S": [[4.518, 0.326, 1.346], [5.073, 0.538, 7.075], [1.557, 11.769, 1.188], [8.303, 1.738, 8.832], [4.489, 7.4, 13.202], [3.123, 12.356, 4.54], [10.21, 7.059, 6.538], [0.213, 0.013, 4.089], [11.991, 3.116, 3.765], [2.656, 6.854, 2.75], [0.247, 12.095, 11.457], [12.131, 12.136, 6.642], [5.936, 6.77, 2.979], [12.083, 1.929, 7.259], [11.192, 11.282, 2.907], [9.353, 3.817, 6.136], [1.13, 1.759, 10.56], [10.758, 7.343, 12.957], [7.546, 3.434, 2.949], [10.141, 3.731, 0.153], [13.043, 8.446, 2.07], [12.948, 7.595, 8.977], [2.807, 7.5, 8.741], [0.918, 4.234, 8.166], [7.309, 11.927, 9.095], [4.488, 4.045, 1.128], [10.792, 13.247, 9.975], [8.437, 9.078, 1.693], [6.281, 11.648, 12.797], [7.563, 5.754, 0.084], [12.511, 4.885, 11.423], [1.6, 5.369, 13.266], [6.614, 4.569, 8.067], [6.976, 8.255, 8.396], [5.261, 10.534, 2.424]], "Se": [[3.695, 4.564, 10.276], [11.579, 0.391, 1.144], [0.145, 6.6, 5.206], [1.31, 2.623, 1.854], [9.241, 5.218, 10.318], [7.344, 8.611, 11.562], [8.675, 10.619, 5.814], [9.546, 0.412, 4.714], [8.094, 13.0, 1.987], [10.178, 9.717, 9.304], [4.879, 1.287, 11.586], [10.016, 10.97, 12.876], [1.151, 9.927, 6.447], [4.521, 3.675, 4.925], [1.178, 8.916, 12.529], [1.677, 1.206, 6.722], [4.657, 9.965, 5.973], [10.246, 5.887, 2.955], [3.784, 10.946, 10.251]]}}, "structure_relaxed_by_dft": {"cubic_cell_side_angstrom": 13.674, "positions_angstrom": {"Ge": [[3.598, 2.005, 7.793], [8.441, 4.918, 4.291], [6.047, 1.639, 4.963], [6.87, 4.24, 10.511], [12.519, 10.322, 5.91], [3.283, 2.17, 10.212], [0.577, 6.587, 2.722], [0.276, 4.61, 1.207], [4.123, 11.258, 12.596], [13.409, 10.626, 13.652], [13.045, 1.406, 2.649], [3.444, 5.899, 0.705], [11.767, 5.446, 5.525], [8.072, 10.122, 8.171], [5.611, 4.502, 2.931], [1.061, 0.434, 12.392], [1.325, 5.727, 9.934], [9.51, 5.566, 12.685], [5.544, 11.535, 4.392], [3.484, 13.598, 13.079], [10.232, 1.451, 11.382], [3.188, 12.362, 6.934], [6.043, 12.313, 1.165], [3.054, 9.68, 0.669], [7.424, 2.663, 6.932], [1.055, 11.339, 3.422], [12.388, 1.282, 12.765], [8.975, 13.339, 8.728], [11.213, 3.596, 10.09], [10.909, 2.186, 5.515], [12.32, 4.296, 7.86], [11.883, 9.099, 3.621], [9.932, 12.589, 6.605], [6.36, 6.508, 11.9], [9.482, 11.064, 1.48], [9.032, 8.857, 13.109], [9.529, 8.071, 4.223], [12.34, 3.683, 13.282], [2.275, 0.985, 4.523], [11.437, 8.759, 7.532], [7.224, 7.023, 4.83], [4.176, 4.509, 7.764], [1.059, 9.012, 8.667], [5.548, 7.794, 6.502], [3.244, 6.65, 6.662], [1.542, 10.395, 10.685]], "S": [[4.566, 0.355, 1.394], [5.094, 0.517, 7.011], [1.602, 11.735, 1.191], [8.238, 1.789, 8.86], [4.521, 7.371, 13.088], [3.15, 12.356, 4.503], [10.262, 7.12, 6.476], [0.123, 13.552, 4.133], [12.058, 3.094, 3.819], [2.836, 6.783, 2.69], [0.185, 12.064, 11.474], [12.079, 12.277, 7.015], [6.022, 6.692, 2.925], [12.083, 1.981, 7.319], [11.227, 11.221, 2.862], [9.403, 3.856, 6.147], [1.14, 1.777, 10.597], [10.73, 7.418, 12.889], [7.533, 3.309, 2.975], [10.167, 3.805, 0.182], [13.295, 8.376, 1.763], [12.934, 7.707, 8.909], [2.824, 7.583, 8.839], [0.926, 4.283, 8.158], [7.253, 11.957, 9.184], [4.569, 3.987, 1.025], [10.718, 13.287, 10.073], [8.411, 9.101, 1.605], [6.328, 11.736, 12.728], [7.56, 5.773, 0.008], [12.541, 4.908, 11.429], [1.654, 5.275, 13.231], [6.544, 4.566, 8.017], [6.61, 8.457, 8.389], [5.252, 10.558, 2.286]], "Se": [[3.706, 4.574, 10.254], [11.531, 0.424, 1.143], [0.229, 6.632, 5.068], [1.326, 2.509, 1.861], [9.238, 5.274, 10.282], [7.348, 8.675, 11.481], [8.661, 10.675, 5.908], [9.569, 0.412, 4.77], [8.135, 12.986, 2.025], [10.073, 9.57, 9.302], [4.861, 1.282, 11.657], [10.02, 11.011, 12.833], [1.17, 10.096, 6.569], [4.485, 3.656, 4.861], [1.244, 8.885, 12.511], [1.626, 0.866, 7.017], [4.403, 9.609, 5.465], [10.128, 5.983, 3.027], [3.752, 11.085, 10.243]]}}, "run_times": ["melt and quench on a learned NEP in LAMMPS, and an anneal on PET-MAD-S 1.6, 6 runs (100 atoms): 1,244 to 1,443 s each on 4 vCPUs (AMD EPYC).", "r²SCAN+rVV10 relaxation in VASP, 6 runs (100 atoms): 300 to 967 s each on 16 vCPUs (AMD EPYC, Intel Xeon).", "r²SCAN response to a field in VASP, with no result: 3,271 s on 16 vCPUs (Intel Xeon).", "r²SCAN+rVV10 elastic constants in VASP, 6 runs (100 atoms): 712 to 1,506 s each on 16 vCPUs (AMD EPYC).", "HSE06 levels in VASP, 4 runs (100 atoms): 129 to 226 s each on 16 vCPUs (AMD EPYC, Intel Xeon).", "r²SCAN optical spectrum in VASP, 4 runs (100 atoms): 447 to 721 s each on 16 vCPUs (AMD EPYC).", "r²SCAN response to a field in VASP, 3 runs (100 atoms): 2,034 to 2,976 s each on 16 vCPUs (AMD EPYC).", "r²SCAN+rVV10 force constants in VASP, 3 runs (100 atoms): 587 to 1,002 s each on 16 vCPUs (AMD EPYC)."]}